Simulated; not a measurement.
{"formula": "Ba2LaTe3", "space_group": "C2/m", "property": "relaxed structure and formation energy", "method": {"name": "r²SCAN+rVV10", "program": "dft"}, "notes": ["A learned potential took the relaxation's first steps, and DFT finished it. No distortion of lower symmetry was looked for, except any that an order of spins or orbitals brings, so the crystal may be unstable against one.", "The values with spin–orbit coupling rest on a further run, with no atom moved. All the others leave it out.", "The hull is built from a list of measured and predicted phases of these elements, in the same method. Most of those were relaxed by a learned potential and then loosely by DFT, which in a few left the potential's cell as it was.", "The states at the Fermi level are averaged over about 0.1 eV.", "A label such as Ba1 counts that element's sites, in the structure's order.", "The formation energy is relative to bcc Ba, double hcp La and trigonal Te."], "values": {"formation_energy_eV_per_atom": -1.991, "energy_above_hull_meV_per_atom": 32, "cohesive_energy_eV_per_atom": 4.69, "band_gap_eV": 0.0, "states_at_fermi_level_per_eV_per_atom": 0.39, "unenhanced_sommerfeld_coefficient_mJ_per_K2_per_mol_of_atoms": 0.93, "density_g_per_cm3": 5.61, "volume_Å3_per_atom": 39.25, "magnetic_order": "none", "formation_energy_with_spin_orbit_eV_per_atom": -1.985, "band_gap_with_spin_orbit_eV": 0.0, "states_at_fermi_level_with_spin_orbit_per_eV_per_atom": 0.39, "dimensions_of_bonding": 3, "is_polar": false, "nearest_neighbours_Å": {"La–Te": 3.28, "Ba–Te": 3.4}, "neighbours": {"Ba1": "6 Te (2 at 3.40 and 4 at 3.51 Å) [BaTe₆ octahedron, angles 86 to 94°]", "Ba2": "6 Te (2 at 3.41 and 4 at 3.43 Å) [BaTe₆ octahedron, angles 87 to 93°]", "Ba3": "6 Te (2 at 3.42, 2 at 3.48 and 2 at 3.51 Å) [BaTe₆ octahedron, angles 85 to 96°]", "La": "6 Te (4 at 3.28 and 2 at 3.30 Å) [LaTe₆ octahedron]", "Te1": "2 La at 3.28 Å and 4 Ba (1 at 3.40, 1 at 3.41 and 2 at 3.48 Å)", "Te2": "2 La at 3.28 and 3.30 Å and 4 Ba (1 at 3.42, 1 at 3.43 and 2 at 3.51 Å)"}, "lowest_mixture_of_other_formulas": [{"formula": "BaTe", "space_group": "Fm-3m", "share_of_atoms": 0.667, "formation_energy_eV_per_atom": -2.114, "structure_is_from": "the Materials Project"}, {"formula": "LaTe", "space_group": "Fm-3m", "share_of_atoms": 0.333, "formation_energy_eV_per_atom": -1.842, "structure_is_from": "the Materials Project"}], "energy_above_that_mixture_meV_per_atom": 32}, "structure": {"cell": {"a": 8.3, "b": 14.371, "c": 8.371, "beta": 109.35}, "sites": [["Ba", "2a", 0, 0, 0], ["Ba", "2d", 0, 0.5, 0.5], ["Ba", "4g", 0, 0.3375, 0], ["La", "4h", 0, 0.1676, 0.5], ["Te", "4i", 0.2313, 0, 0.732], ["Te", "8j", 0.2481, 0.1731, 0.2636]], "relaxed_in": "r²SCAN+rVV10", "before_relaxation": {"source": "a calculated one from the Alexandria database", "space_group": "C2/m", "cell": {"a": 8.362, "b": 14.475, "c": 8.428, "beta": 109.33}, "sites": [["Ba", "2a", 0, 0, 0], ["Ba", "2d", 0, 0.5, 0.5], ["Ba", "4g", 0, 0.3378, 0], ["La", "4h", 0, 0.1676, 0.5], ["Te", "4i", 0.2294, 0, 0.7304], ["Te", "8j", 0.2478, 0.1736, 0.2654]]}}, "notes_on_the_results": {"notes": ["Through their 6 Te, Ba1 and Ba3 each share edges with 8 Ba and 4 La, and corners with 2 Ba (Ba–Te–Ba 174 to 175°) and 4 La. Through its 6 Te, Ba2 shares edges with 6 Ba and 6 La, and corners with 6 Ba (Ba–Te–Ba 174 to 175°). Through its 6 Te, La shares edges with 9 Ba and 3 La, and corners with 6 Ba.", "Another structure of this formula, one from OQMD in space group P-3m1, lies 6 meV per atom below the crystal. That structure has a formation energy of −1.996 eV per atom and 39.4 Å³ per atom, and is listed with 6 atoms in its primitive cell. On its own mesh of k-points, that structure's gap is zero in r²SCAN+rVV10.", "No lower state came from starting with parallel or opposed spins."], "on_the_method": {"known_error": "On compounds with a large volume per atom in our tests, it missed measured formation enthalpies by 0.06 eV per atom and volumes by 1.7% on average. Its competing phases and elements may have used any of our builds. Put on one zero, their energies agreed within 0.13 meV per atom in nine of ten, but about one magnetic run in fifty ended in another state."}}, "run_times": {"relaxation_and_ground_state": ["The learned potential PET-MAD, first guess at the structure, which DFT may not use (12 atoms): 7 s on 4 vCPUs (AMD EPYC).", "r²SCAN+rVV10 single point (12 atoms, 3×3×3 k-mesh, spin-polarised): 23 s on 4 vCPUs (AMD EPYC).", "r²SCAN+rVV10 single point, 12 runs (light settings): from 7 s (12 atoms, 84 k-points) to 24 s (24 atoms, 45 k-points, spin-polarised) on 16 vCPUs, summing to 2.9 min.", "r²SCAN+rVV10 relaxation, 2 runs (12 atoms): 19 s (100 k-points, 5 steps) and 39 s (192 k-points, 3 steps) on 16 vCPUs (Intel Xeon).", "r²SCAN+rVV10 single point with band energies (12 atoms, 96 k-points, bands at 150 k-points): 42 s on 16 vCPUs (Intel Xeon).", "r²SCAN+rVV10 single point with density of states (12 atoms, 36 k-points, 288-point k-mesh for the density of states): 16 s on 16 vCPUs (Intel Xeon).", "r²SCAN+rVV10+SOC single point with density of states (12 atoms, 36 k-points, 288-point k-mesh for the density of states): 95 s on 16 vCPUs (Intel Xeon).", "Together these used 1.7 vCPU-hours."]}}